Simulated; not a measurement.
{"formula": "CsP2AtO8", "space_group": "C2/m", "property": "electric field gradients and quadrupole couplings", "method": {"name": "r²SCAN", "program": "dft", "known_error": "In our tests on 74 crystals, 83 quadrupole couplings of various elements lay typically 10% from the measured ones, and within 25% four times in five, though small ones can be far off."}, "notes": ["The gradients are for atoms at rest. Vzz is the tensor's principal value of largest size. A coupling is the size of eQVzz/h, for the isotope's tabulated quadrupole moment Q (Stone, IAEA, INDC(NDS)-0833, 2021). A site's number counts its element's sites in the structure's order.", "Spin–orbit coupling is left out, which can move the gradients at and beside At. In our tests it moved some heavy elements' by next to nothing, and Bi's in Bi₂Se₃ by over half.", "We haven't compared a gradient at At with measurement, so the known error doesn't cover it.", "The remaining notes are on the crystal's structure and ground state.", "Nearly all the compounds of At from which the hull is built are copies of like elements' compounds, so a missing competing phase is likelier than usual.", "Spin–orbit coupling, left out unless a result names it, is strong in At. In our r²SCAN tests it raised four astatides' formation energies by 0.2 eV per At atom, lowered KAtF₄'s by as much, and narrowed the astatides' gaps by up to 0.9 eV.", "The gap in r²SCAN is typically 20 to 30% too narrow, by our tests.", "With spin–orbit coupling a gap in r²SCAN is usually too narrow, so it needn't be nearer the real one than the gap without."], "structure": {"cell": {"a": 8.474, "b": 5.417, "c": 9.023, "beta": 95.99}, "sites": [["Cs", "2a", 0, 0, 0], ["P", "4i", 0.3754, 0, 0.6923], ["At", "2c", 0, 0, 0.5], ["O", "4i", 0.2502, 0, 0.5518], ["O", "4i", 0.3134, 0, 0.8394], ["O", "8j", 0.0173, 0.2682, 0.3273]], "relaxed_in": "r²SCAN", "starting_structure": "a guess, made by putting other elements into another crystal's structure, with its cell estimated from like compounds, by learned potentials and a fit to DFT's volumes"}, "values": {"sites": {"Cs": {"Vzz_1e21_V_per_m2": -5.77, "asymmetry": 0.45, "isotope": "133Cs", "quadrupole_coupling_size_MHz": 0.479, "highest_NQR_line_MHz": 0.1}, "P": {"Vzz_1e21_V_per_m2": -5.37, "asymmetry": 0.11}, "At": {"Vzz_1e21_V_per_m2": -29.5, "asymmetry": 0.23}, "O1": {"Vzz_1e21_V_per_m2": 11.8, "asymmetry": 0.4, "Vzz_axis": "at 18° to its shortest bond (to P)", "isotope": "17O", "quadrupole_coupling_size_MHz": 7.28, "highest_NQR_line_MHz": 2.12}, "O2": {"Vzz_1e21_V_per_m2": 7.43, "asymmetry": 0.13, "Vzz_axis": "towards a neighbouring P", "isotope": "17O", "quadrupole_coupling_size_MHz": 4.6, "highest_NQR_line_MHz": 1.38}, "O3": {"Vzz_1e21_V_per_m2": 11.3, "asymmetry": 0.41, "Vzz_axis": "at 21° to its shortest bond (to P)", "isotope": "17O", "quadrupole_coupling_size_MHz": 6.98, "highest_NQR_line_MHz": 2.03}}}, "ground_state": {"method": "r²SCAN", "program": "dft", "energy_above_hull_meV_per_atom": 0, "magnetic_order": "none"}, "notes_on_the_results": {"notes": ["By Löwdin's projections, O1's p orbital along the axis of Vzz holds 1.50 electrons, and the two across it 1.81 each on average; O2's p orbital along the axis of Vzz holds 1.56 electrons, and the two across it 1.74 each on average; O3's p orbital along the axis of Vzz holds 1.50 electrons, and the two across it 1.79 each on average. These counts move charge from anions to cations, so they compare only between sites with like neighbours, and to about 0.03 electron. In our tests such counts followed large changes of a gradient, but not always those of about 10%."]}, "run_times": {"this_property": ["r²SCAN single point with electric field gradients (12 atoms, 196 k-points): 40 s on 4 vCPUs (Intel Xeon).", "r²SCAN single point (12 atoms, 196 k-points): 48 s on 4 vCPUs (Intel Xeon).", "Together these used 5.9 vCPU-minutes."]}}